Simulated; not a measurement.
{"formula": "Si2SeS3", "space_group": "Cm", "property": "point defect", "of": {"defect": "S on Se's site"}, "method": {"name": "HSE06 supercell at one k-point, with the atoms held where r²SCAN+rVV10 left them after a search in PBEsol, and corrected for its size", "program": "VASP 6.6.1, with our DFT code for the band gap and the permittivities, and pydefect 0.10.1 for the correction", "known_error": "This sort of defect wasn't checked systematically, but donors' levels deeper than 0.1 eV were 0.3 eV from measured ones on average, and anion vacancies' 0.5 eV."}, "notes": ["Charges from +2 to −2 were calculated, in a supercell of 48 atoms whose images lie 11.2 Å apart. There, at one mean-value k-point, away from Γ, VASP relaxed 14 defect structures with PBEsol, and then, with r²SCAN+rVV10, the best at each charge that the defect held. A relaxation stops, often at its first step in the second functional, once it is predicted to gain under 4 meV more in the first or 8 meV in the second, and that gain is counted. One that runs out of steps may have up to 50 meV left. The size correction (after Kumagai and Oba) uses a static permittivity of 3.7 to 8.0 by axis.", "VASP then ran HSE06 on one of the defect's structures and on the perfect cell, with the atoms held. Those are the states that were stable in r²SCAN or might become so, and the hybrid hasn't tested any other charge. The valence-band top is the perfect cell's highest level, moved by r²SCAN's step from its k-point to the true top, and the gap of 3.5 eV is HSE06's by our DFT code.", "An electron that might trap itself beside it wasn't sought. Only the nearest neighbours are listed, so longer bonds may be left out.", "The remaining notes are on the crystal's structure and ground state.", "The gap in r²SCAN+rVV10 is typically 20 to 30% too narrow, by our tests."], "caution": "Some of these results are doubtful; see the notes after them.", "values": {"host_band_gap_eV": 3.49, "stable_charges": [0], "transition_levels": []}, "structure": {"cell": {"a": 11.173, "b": 5.597, "c": 5.618, "beta": 119.97}, "sites": [["Si", "4b", 0, 0.2472, 0], ["Se", "2a", 0.3722, 0, 0.6461], ["S", "2a", 0.1181, 0, 0.9115], ["S", "2a", 0.6164, 0, 0.3186], ["S", "2a", 0.8865, 0, 0.1012]], "relaxed_in": "r²SCAN+rVV10", "starting_structure": "a calculated one from the Open Quantum Materials Database"}, "ground_state": {"method": "r²SCAN+rVV10", "program": "our DFT code", "energy_above_hull_meV_per_atom": 13, "magnetic_order": "none"}, "notes_on_the_results": {"notes": ["The defect is neutral at every Fermi level, with no level found in the gap. No positive state was found to be stable in the gap. No negative state was found to be stable in the gap.", "Counting from the valence-band top, the study from r²SCAN+rVV10's energies, in the same gap, has no level in the gap.", "At a charge of 0, it has 2 Si at 2.13 Å, where Se had 2 Si at 2.27 Å.", "HSE06 often makes so wide a gap too narrow, by a few tenths of an eV or, in the widest, by over 2 eV, so levels may lie further from one edge or both than is given, and one just inside the true gap may be missed."]}, "run_times": {"this_property": ["Our DFT code, r²SCAN single point, 2 runs (6 atoms): 8 s (4×4×4 k-mesh) and 14 s (245 k-points) on 4 vCPUs (AMD EPYC).", "Our DFT code, r²SCAN single point with band energies, 4 runs (6 atoms): from 8 s (4×4×4 k-mesh, bands at 10 k-points) to 18 s (4×4×4 k-mesh, bands at 132 k-points) on 4 vCPUs (AMD EPYC), summing to 46 s.", "Our DFT code, HSE06 single point with band energies (6 atoms, 4×4×4 k-mesh, bands at 2 k-points): 34 s on 16 vCPUs (AMD EPYC).", "Our DFT code, r²SCAN DFPT Γ-point phonons, permittivity and Born charges with their ground state (6 atoms, 4×4×4 k-mesh, further k-points of its own for the field's response): 16 s on 16 vCPUs (AMD EPYC).", "pydefect, finite-size charge corrections, 16 runs: 2 to 3 s each on 4 vCPUs, summing to 35 s.", "Its runs, timed or not, include those on the perfect crystal, and the semilocal search for the defect's structures."]}}